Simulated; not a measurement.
{"formula": "BaErF5", "space_group": "C2/c", "property": "electric field gradients and quadrupole couplings", "method": {"name": "r²SCAN", "program": "our DFT code", "known_error": "In our tests on 74 crystals, 83 quadrupole couplings of various elements lay typically 10% from the measured ones, and within 25% four times in five, though small ones can be far off."}, "notes": ["The gradients are for atoms at rest. Vzz is the tensor's principal value of largest size. A coupling is the size of eQVzz/h, for the isotope's tabulated quadrupole moment Q (Stone, IAEA, INDC(NDS)-0833, 2021). A site's number counts its element's sites in the structure's order.", "Any hyperfine field from the 4f moments of Er is left out.", "The remaining notes are on the crystal's structure and ground state.", "Er is calculated as trivalent, with its 4f electrons held in the core, so their moment and levels are left out. Its PAW file is pslibrary's, regenerated with an added f projector that was set by agreement with VASP.", "The gap in r²SCAN is usually too narrow, but the 4f levels that are left out, above all Pr's and Tb's, can really lie inside a wide gap, and make the real one narrower still."], "caution": "Some of these results are doubtful; see the notes after them.", "structure": {"cell": {"a": 4.399, "b": 16.045, "c": 5.815, "beta": 92.62}, "sites": [["Ba", "4e", 0, 0.1717, 0.25], ["Er", "4e", 0, 0.4267, 0.25], ["F", "4e", 0, 0.8835, 0.25], ["F", "8f", 0.0116, 0.3175, 0.0131], ["F", "8f", 0.226, 0.4665, 0.5915]], "relaxed_in": "r²SCAN", "starting_structure": "a calculated one from the Alexandria database"}, "values": {"sites": {"Ba": {"Vzz_1e21_V_per_m2": 5.45, "asymmetry": 0.82, "Vzz_axis": "at 80° to its shortest bond (to F)", "isotope": "137Ba", "quadrupole_coupling_size_MHz": 31.1, "highest_NQR_line_MHz": 17.2}, "Er": {"Vzz_1e21_V_per_m2": null}, "F1": {"Vzz_1e21_V_per_m2": 4.29, "asymmetry": 0.5}, "F2": {"Vzz_1e21_V_per_m2": 1.89, "asymmetry": 0.86}, "F3": {"Vzz_1e21_V_per_m2": -2.97, "asymmetry": 0.92}}}, "ground_state": {"method": "r²SCAN", "program": "our DFT code", "energy_above_hull_meV_per_atom": 6, "magnetic_order_without_4f_moments": "none"}, "notes_on_the_results": {"notes": ["In 10²¹ V/m², Vzz comes out as −10.6 (asymmetry 0.88) at Er. That isn't given as a value, since the 4f electrons are frozen as a round shell, which leaves out their own gradient.", "Where the asymmetry is near 1, Vzz's sign and axis say little."]}, "run_times": {"this_property": ["Our DFT code, r²SCAN single point with electric field gradients (14 atoms, 216 k-points): 11 s on 16 vCPUs (Intel Xeon)."]}}